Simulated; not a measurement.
{"formula": "SiN2", "space_group": "Pa-3", "property": "spin–orbit splittings at the band edges", "method": {"name": "r²SCAN with spin–orbit coupling", "program": "dft", "known_error": "In our tests on 11 semiconductors with no atom heavier than tellurium, r²SCAN's split-off energies were typically 5% under the measured ones (in Carrier and Wei, arXiv:cond-mat/0403409), while its gaps are usually too narrow, and its spin splittings have had only one test against measurement (Sakano et al., arXiv:1205.3005)."}, "notes": ["The bands, and so the gap, were made self-consistent with spin–orbit coupling, with no atom moved.", "The crystal has an inversion, which with time reversal keeps every level twofold, so no band's spins are split.", "Coordinates of k are in the reciprocal axes of the conventional cell.", "The remaining notes are on the crystal's structure and ground state.", "The gap in r²SCAN is typically 20 to 30% too narrow, by our tests."], "structure": {"cell": {"a": 4.44}, "sites": [["Si", "4a", 0, 0, 0], ["N", "8c", 0.4043, 0.4043, 0.4043]], "relaxed_in": "r²SCAN", "starting_structure": "a calculated one from the Open Quantum Materials Database"}, "values": {"r²SCAN_gap_without_the_coupling_eV": 5.75, "r²SCAN_gap_with_the_coupling_eV": 5.75, "valence_top_at": "near k = (0.31, 0, 0)", "conduction_bottom_at": "near k = (0.26, 0.26, 0.26)", "valence_spin_splitting_meV": 0, "valence_spin_splitting_coefficient_α_eV_Å": 0, "conduction_spin_splitting_meV": 0, "conduction_spin_splitting_coefficient_α_eV_Å": 0}, "ground_state": {"method": "r²SCAN", "program": "dft", "energy_above_hull_meV_per_atom": 375, "magnetic_order": "none"}, "notes_on_the_results": {"notes": ["Without the coupling, neither edge is a threefold level that lies clear of the other bands, so no split-off energy is given."]}, "run_times": {"this_property": ["r²SCAN+SOC single point with band energies (12 atoms, 5×5×5 k-mesh, with a search for the band edges): 45 s on 16 vCPUs (AMD EPYC)."]}}